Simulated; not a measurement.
{"formula": "KrF2", "space_group": "P4_2/mnm", "property": "electric field gradients and quadrupole couplings", "method": {"name": "r²SCAN+rVV10", "program": "dft", "known_error": "In our tests on 74 crystals, 83 quadrupole couplings of various elements lay typically 10% from the measured ones, and within 25% four times in five, though small ones can be far off."}, "notes": ["The gradients are for atoms at rest. Vzz is the tensor's principal value of largest size. A coupling is the size of eQVzz/h, for the isotope's tabulated quadrupole moment Q (Stone, IAEA, INDC(NDS)-0833, 2021).", "The remaining notes are on the crystal's structure and ground state.", "A real form can lie above another if it is made at high pressure or temperature. DFT can also misrank two forms, as r²SCAN puts rutile above anatase, and hcp Co above bcc.", "In a crystal of molecules, the gap in r²SCAN+rVV10 was typically 35 to 45% narrower than by G₀W₀ in our tests."], "structure": {"cell": {"a": 4.481, "c": 5.732}, "sites": [["Kr", "2a", 0, 0, 0], ["F", "4f", 0.2998, 0.2998, 0]], "relaxed_in": "r²SCAN+rVV10", "starting_structure": "a calculated one from the Materials Project"}, "values": {"sites": {"Kr": {"Vzz_1e21_V_per_m2": 158, "asymmetry": 0.02, "Vzz_axis": "at right angles to c (towards a neighbouring F)", "isotope": "83Kr", "quadrupole_coupling_size_MHz": 990, "highest_NQR_line_MHz": 165}, "F": {"Vzz_1e21_V_per_m2": 29.8, "asymmetry": 0.0}}}, "ground_state": {"method": "r²SCAN+rVV10", "program": "dft", "energy_above_hull_meV_per_atom": 19, "magnetic_order": "none"}, "notes_on_the_results": {"notes": ["Among the atoms of Kr, Vzz lies along 2 different directions.", "By Löwdin's projections, Kr's p orbital along the axis of Vzz holds 0.99 electrons, and the two across it 1.99 each on average. These counts move charge from anions to cations, so they compare only between sites with like neighbours, and to about 0.03 electron. In our tests such counts followed large changes of a gradient, but not always those of about 10%.", "The remaining notes are on the crystal's structure and ground state.", "The crystal lies 19 meV per atom above another structure of this formula, a measured one (COD 4319839) in space group I4/mmm."]}, "run_times": {"this_property": ["r²SCAN+rVV10 single point with electric field gradients (6 atoms, 360 k-points): 8 s on 4 vCPUs (Intel Xeon).", "r²SCAN+rVV10 single point (6 atoms, 360 k-points): 7 s on 4 vCPUs (Intel Xeon).", "Together these used 60 vCPU-seconds."]}}